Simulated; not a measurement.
{"formula": "K2TlGaBr4", "space_group": "P2/m", "property": "effective masses", "method": {"name": "r²SCAN+rVV10 without spin–orbit coupling or phonons, as the bare bands' conductivity masses, averaged over each edge's carriers at 300 K", "program": "The DFT code and BoltzTraP2 26.3.1", "known_error": "We have no test on bands as narrow as its holes', whose masses depend strongly on the functional, and whose real carriers often hop as small polarons, while in our tests the electrons' masses of 12 semiconductors were 8% off HSE06's."}, "notes": ["A carrier's mass is the harmonic mean over directions.", "The distance to the next band is the least at one k-point, among the states within 0.1 eV of the edge.", "Spin–orbit coupling on its heavy atoms can change the masses markedly.", "Coordinates of k are in the reciprocal axes of the conventional cell.", "The remaining notes are on the crystal's structure and ground state.", "Without spin–orbit coupling, the gap in r²SCAN+rVV10 of a halide of Tl or Pb is typically about 10% too narrow.", "With spin–orbit coupling a gap in r²SCAN+rVV10 is usually too narrow, so it needn't be nearer the real one than the gap without."], "values": {"electron_mass_mₑ": 0.48, "electron_masses_by_direction_mₑ": {"along b": 0.39, "along c": 0.4, "normal to the bc plane": 0.85}, "electron_density_of_states_mass_mₑ": 0.49, "effective_density_of_conduction_states_at_300_K_per_cm3": 8.6e+18, "conduction_bottom_at": "zone-boundary point k = (0.5, 0, 0)", "distance_to_the_next_conduction_band_eV": 0.64, "hole_mass_mₑ": 4.4, "hole_masses_by_direction_mₑ": {"at 5° from a": 2.8, "along b": 4.6, "at 5° from the normal to the ab plane": 8.9}, "hole_density_of_states_mass_mₑ": 8.5, "effective_density_of_valence_states_at_300_K_per_cm3": 6.2e+20, "valence_top_at": "zone-boundary point k = (0.5, 0, 0)", "distance_to_the_next_valence_band_eV": 0.04}, "structure": {"cell": {"a": 7.964, "b": 4.581, "c": 7.945, "beta": 109.36}, "sites": [["K", "1a", 0, 0, 0], ["K", "1f", 0, 0.5, 0.5], ["Tl", "1e", 0.5, 0.5, 0], ["Ga", "1g", 0.5, 0, 0.5], ["Br", "2m", 0.2486, 0, 0.7408], ["Br", "2n", 0.2547, 0.5, 0.26]], "relaxed_in": "r²SCAN+rVV10", "starting_structure": "a calculated one from the Alexandria database"}, "ground_state": {"method": "r²SCAN+rVV10", "program": "dft", "energy_above_hull_meV_per_atom": 84, "magnetic_order": "none"}, "run_times": {"this_property": ["r²SCAN+rVV10 single point with band energies, 5 runs (8 atoms, 32 k-points): from 6 s (bands at 66 k-points) to 12 s (bands at 279 k-points) on 16 vCPUs, summing to 43 s.", "BoltzTraP2, band interpolation and Boltzmann transport (8 atoms, 3 bands, 578 irreducible k-points): 8 s on 4 vCPUs (AMD EPYC).", "Together these used 12 vCPU-minutes."]}}